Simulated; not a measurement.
{"formula": "HfZrRhZn", "space_group": "P4mm", "property": "orbital make-up of the electronic states", "method": {"name": "r²SCAN, with Löwdin's projections of the states", "program": "our DFT code", "known_error": "In our tests on 61 crystals, our DFT code and VASP agreed within 0.05 eV on a centre and 1 point on a share nine times in ten, but another choice of orbitals often changes a share by 10 to 60% of itself, and typically moves a centre by 0.1 eV, or by 0.3 for an early metal's d and 0.7 for a metal's p."}, "notes": ["Our DFT code projects the states on free atoms' orbitals, made orthogonal by Löwdin's method, and our own script averages over energy, so counts and shares are approximate.", "A shell's centre is the mean energy of the middle 80% of its filled states, over all its element's atoms, and its marks are the means around their 10% and 90% points. Its count includes its share of the bonds, so a formally empty shell has one too.", "In our tests against measurement (in arXiv:1505.05245 and arXiv:2007.11150), r²SCAN put the d states of Zn and Cd 1.6 to 3.2 eV too high.", "Energies are from the Fermi level, and states are counted down to −12 eV, or −17 for Hf 5d, Zr 4d and Zn 3d. A shell may have gaps between its marks, so its centre is a mean and needn't be a level. Weight in a distant band can pull a mark far out, and the centre too.", "Densities of states are of both spins, and are converged to about 5%, except beside narrow peaks and in dips. Those at the Fermi level are averaged over about 0.1 eV, so beside a steep edge they take in its tail.", "The rest of the states lies in shells that aren't named, such as most elements' outer s, or in no orbital, as between the atoms. Most metals' empty p shells aren't projected on, so their neighbours' counts and shares take in part of that weight.", "These states are calculated without spin–orbit coupling, which would split Hf 5d."], "structure": {"cell": {"a": 3.312, "c": 6.476}, "sites": [["Hf", "1a", 0, 0, 0], ["Zr", "1a", 0, 0, 0.4896], ["Rh", "1b", 0.5, 0.5, 0.2298], ["Zn", "1b", 0.5, 0.5, 0.7502]], "relaxed_in": "r²SCAN", "starting_structure": "a calculated one from the Alexandria database"}, "values": {"filled_shells": {"Hf 5d": {"electrons_per_atom": 3.2, "centre_eV": -2.65, "lower_mark_eV": -5.3, "upper_mark_eV": -0.5}, "Zr 4d": {"electrons_per_atom": 3.2, "centre_eV": -2.2, "lower_mark_eV": -4.8, "upper_mark_eV": -0.4}, "Rh 4d": {"electrons_per_atom": 8.3, "centre_eV": -3.23, "lower_mark_eV": -4.4, "upper_mark_eV": -1.5}, "Zn 3d": {"electrons_per_atom": 9.9, "centre_eV": -7.47, "lower_mark_eV": -7.6, "upper_mark_eV": -7.3}}, "states_at_the_fermi_level_per_eV_per_atom": 0.57, "mean_states_per_eV_per_atom_in_ranges_from_the_fermi_level": {"−1.5 to 0 eV": 0.65, "−0.3 to 0 eV": 0.58, "0 to 0.3 eV": 0.61, "0 to 1.5 eV": 0.88}, "shares_at_the_fermi_level_percent": {"Zr 4d": 39, "Hf 5d": 25, "Rh 4d": 22, "the rest": 14}, "states_at_the_fermi_level_per_eV_per_atom_of_its_element": {"Hf 5d": 0.57, "Zr 4d": 0.88, "Rh 4d": 0.5, "Zn 3d": 0.011}}, "ground_state": {"method": "r²SCAN", "program": "our DFT code", "energy_above_hull_meV_per_atom": 81, "magnetic_order": "none"}, "notes_on_the_results": {"notes": ["Within 1.5 eV of the Fermi level the density of states, per eV and atom and averaged over about 0.1 eV, is highest (1.13) at +1.15 eV. Within 1.5 eV of the Fermi level it is lowest (0.54) at −1.00 eV."]}, "run_times": {"this_property": ["Our DFT code, r²SCAN single point with density of states (4 atoms, 726 k-points, 4,000-point k-mesh for the density of states): 41 s on 4 vCPUs (AMD EPYC)."]}}